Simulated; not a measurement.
{"formula": "Sr2Cu2SeSF2", "space_group": "P4mm", "property": "band gap", "method": {"name": "HSE06, without phonons or spin–orbit coupling, but for the values that name the coupling", "program": "dft", "known_error": "In our tests on 80 compounds of Cu or Ag, HSE06 missed the measured gap by 0.35 eV on average, and was usually too narrow."}, "values": {"band_gap_eV": 2.66, "gap_type": "direct", "valence_top_at": "Γ", "conduction_bottom_at": "Γ", "least_direct_gap_eV": 2.66, "band_gap_with_spin_orbit_eV": 2.64}, "structure": {"cell": {"a": 3.991, "c": 8.773}, "sites": [["Sr", "1a", 0, 0, 0], ["Sr", "1b", 0.5, 0.5, 0.3293], ["Cu", "2c", 0.5, 0, 0.6815], ["Se", "1a", 0, 0, 0.5036], ["S", "1b", 0.5, 0.5, 0.8316], ["F", "2c", 0.5, 0, 0.164]], "relaxed_in": "r²SCAN", "starting_structure": "a calculated one from the Open Quantum Materials Database"}, "ground_state": {"method": "r²SCAN", "program": "dft", "energy_above_hull_meV_per_atom": 2, "band_gap_eV": 1.89, "magnetic_order": "none"}, "notes_on_the_results": {"notes": ["The gap with spin–orbit coupling is HSE06's, less the 0.02 eV that the coupling takes from the gap in r²SCAN on this structure."]}, "run_times": {"this_property": ["HSE06 single point (8 atoms, 64 k-points): 11 s on 16 vCPUs (AMD EPYC).", "r²SCAN+SOC single point with band energies (8 atoms, 64 k-points, with a search for the band edges over many further k-points): 25 s on 16 vCPUs (AMD EPYC).", "Together these used 9.6 vCPU-minutes.", "Of these, the runs added for a study of the band edges with spin–orbit coupling (methods run: r²SCAN+SOC) used 6.7 vCPU-minutes.", "A calculation may also rest on runs that weren't added for it."]}}